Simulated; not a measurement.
{"formula": "NbRh3", "space_group": "Pm-3m", "property": "Bader charges", "method": {"name": "r²SCAN, with Bader's analysis of the density", "program": "our DFT code", "known_error": "In our tests on over 100 crystals, our DFT code's and VASP's mean charges of an element differed by 0.01 e in the median, and by about 0.3 e at most, in perchlorates, where our DFT code's match a calculation with all the electrons."}, "notes": ["A Bader charge is not an oxidation state: in a salt it's usually smaller, and in an alloy it also counts how the atoms share the space.", "Our own script averages the atoms' charges, and gives any maximum of the density on a bond between two like atoms of a non-metal or metalloid to those atoms.", "Electrons between the atoms, as in an electride, count as an atom's unless the density has a maximum there.", "The remaining notes are on the crystal's structure and ground state.", "A real form can lie above another if it is made at high pressure or temperature. DFT can also misrank two forms, as r²SCAN puts rutile above anatase, and hcp Co above bcc."], "caution": "The crystal's structure or ground state is in some doubt; see the notes after the results.", "structure": {"cell": {"a": 3.866}, "sites": [["Nb", "1a", 0, 0, 0], ["Rh", "3c", 0, 0.5, 0.5]], "relaxed_in": "r²SCAN", "starting_structure": "a measured one from the Crystallography Open Database"}, "values": {"mean_charges_e": {"Nb": 1.5, "Rh": -0.5}, "mean_basin_volumes_Å3": {"Nb": 11.9, "Rh": 15.3}}, "ground_state": {"method": "r²SCAN", "program": "our DFT code", "energy_above_hull_meV_per_atom": 7, "magnetic_order": "none"}, "notes_on_the_results": {"notes": ["The remaining notes are on the crystal's structure and ground state.", "The crystal lies 7 meV per atom above another structure of this formula, one from the Materials Project in space group P6_3/mmc."]}, "run_times": {"this_property": ["Our DFT code, r²SCAN single point with Bader charges (4 atoms, 3,456 k-points): 9 s on 4 vCPUs (AMD EPYC)."]}}